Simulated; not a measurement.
{"material": "amorphous Ti₀.₅Y₀.₅O₁.₂₇N₀.₃₂ on 4H-SiC", "family": "amorphous insulators on GaN and silicon carbide", "design": {"channel": "4H-SiC", "host": "Y", "guest": "Ti", "share": 0.5, "nitrogen": 0.2}, "what": "one periodic stack of amorphous Ti₀.₅Y₀.₅O₁.₂₇N₀.₃₂ and 4H-SiC(0001), with two interfaces", "formula": "Ti19Y19C120H24N15O56Si120", "method": "Quenched from the melt with the learned potential PET-MAD, and partly relaxed in r²SCAN with the channel's inner planes held. The barriers use this stack's line-up, HSE06 edges for the channel, and dielectric-dependent PBE0 edges for the vibrating glass. The channel is two mirrored halves, whose backs are capped with hydrogen and face each other across a gap.", "check_against_measurements": {"summary": "Barriers for holes were compared with 18 photoemission values from three groups, mostly of simple oxides on GaN. A change of insulator within one group's values was 0.63 eV off, against 1.03 eV for predicting no change, but among the metal oxides alone it was hardly better than predicting no change. Barriers for electrons failed the same check (1.6 eV off, no better than no change), and oxynitrides, the interface's own dipole and the other properties are unchecked.", "properties": {"barrier for holes": {"bar": "missed, with an error in a change of 0.63 eV, where 0.5 was allowed and predicting no change gives 1.03", "least_change_taken_as_resolved": "0.65 eV"}}, "failed": {"barrier for electrons": "an error in a change of 1.63 eV, against a bar of 0.50 and 1.60 for predicting no change"}}, "known_limit": "Against 12 measured cases on GaN and SiC, ten of this method's conduction edges were within about 0.8 eV, as often high as low. MgO's was about 3 eV too low, and that of an oxide of Al and Ti 1.5 eV too high. So a change in the barrier for electrons between insulators was no better than predicting none.", "caveats": ["By our own rule, a cell is partly crystallised if its cations' strongest Bragg peak is over half a perfect crystal's. Glassy ones have 0.15 to 0.4 of it, and some lie between.", "The hybrid's gaps of these glasses can miss those of real films by about 2 eV either way. Silica's is 9.9 eV against a measured 8.9 (Afanas'ev and Stesmans, 2000), and MgO's barriers on GaN are 2.3 eV for holes and 0.1 for electrons, against a measured 1.2 and 2.8 (Supardan and colleagues, 2019)."], "quench_ps": 13.8, "partly_crystallised": false, "strongest_bragg_peak_of_the_cations": 0.433, "barriers_ev": {"electrons": -0.729, "holes": 1.835}, "r2scan_gap_at_one_k_point_ev": 1.098, "largest_force_left_ev_angstrom": 0.383, "structure_from_learned_potential": {"lattice_angstrom": [[9.228, 5.328, 0.0], [-9.228, 5.328, 0.0], [0.0, 0.0, 44.097]], "sites_fractional": [["Si", 0.0054, 0.4968, 0.6203], ["Si", 0.1564, 0.8209, 0.621], ["Si", 0.0067, 0.9988, 0.6222], ["Si", 0.1673, 0.3322, 0.6199], ["Si", 0.3355, 0.6733, 0.6225], ["Si", 0.3383, 0.177, 0.6225], ["Si", 0.5023, 0.5088, 0.6253], ["Si", 0.6656, 0.8407, 0.62], ["Si", 0.4955, 0.0053, 0.6252], ["Si", 0.6718, 0.3466, 0.6242], ["Si", 0.8322, 0.674, 0.6229], ["Si", 0.8383, 0.1649, 0.6207], ["C", 0.1691, 0.6651, 0.6062], ["C", 0.3276, 0.0004, 0.6095], ["C", 0.1703, 0.1684, 0.6066], ["C", 0.3348, 0.504, 0.6089], ["C", 0.4985, 0.8403, 0.6076], ["C", 0.5036, 0.342, 0.6085], ["C", 0.6647, 0.6705, 0.6077], ["C", 0.8373, 0.9991, 0.6066], ["C", 0.6679, 0.1712, 0.6098], ["C", 0.8391, 0.5071, 0.6083], ["C", 0.9986, 0.8323, 0.6066], ["C", 0.0015, 0.3311, 0.6056], ["Si", 0.1673, 0.6665, 0.564], ["Si", 0.3324, 0.0003, 0.5655], ["Si", 0.1673, 0.1666, 0.5643], ["Si", 0.3342, 0.5009, 0.5651], ["Si", 0.4994, 0.835, 0.5647], ["Si", 0.5008, 0.3354, 0.5653], ["Si", 0.666, 0.6666, 0.5649], ["Si", 0.8342, 0.9995, 0.5642], ["Si", 0.6664, 0.1675, 0.5658], ["Si", 0.8341, 0.5013, 0.5652], ["Si", 0.9994, 0.833, 0.5643], ["Si", 0.0, 0.3327, 0.5637], ["C", 0.1667, 0.5, 0.5502], ["C", 0.3333, 0.8333, 0.5502], ["C", 0.1667, 1.0, 0.5502], ["C", 0.3333, 0.3333, 0.5502], ["C", 0.5, 0.6667, 0.5502], ["C", 0.5, 0.1667, 0.5502], ["C", 0.6667, 0.5, 0.5502], ["C", 0.8333, 0.8333, 0.5502], ["C", 0.6667, 1.0, 0.5502], ["C", 0.8333, 0.3333, 0.5502], ["C", 0.0, 0.6667, 0.5502], ["C", 0.0, 0.1667, 0.5502], ["Si", 0.1667, 0.5, 0.5073], ["Si", 0.3333, 0.8333, 0.5073], ["Si", 0.1667, 1.0, 0.5073], ["Si", 0.3333, 0.3333, 0.5073], ["Si", 0.5, 0.6667, 0.5073], ["Si", 0.5, 0.1667, 0.5073], ["Si", 0.6667, 0.5, 0.5073], ["Si", 0.8333, 0.8333, 0.5073], ["Si", 0.6667, 1.0, 0.5073], ["Si", 0.8333, 0.3333, 0.5073], ["Si", 0.0, 0.6667, 0.5073], ["Si", 0.0, 0.1667, 0.5073], ["C", 0.1667, 0.6667, 0.493], ["C", 0.3333, 0.0, 0.493], ["C", 0.1667, 0.1667, 0.493], ["C", 0.3333, 0.5, 0.493], ["C", 0.5, 0.8333, 0.493], ["C", 0.5, 0.3333, 0.493], ["C", 0.6667, 0.6667, 0.493], ["C", 0.8333, 0.0, 0.493], ["C", 0.6667, 0.1667, 0.493], ["C", 0.8333, 0.5, 0.493], ["C", 0.0, 0.8333, 0.493], ["C", 0.0, 0.3333, 0.493], ["Si", 0.1667, 0.6667, 0.4501], ["Si", 0.3333, 0.0, 0.4501], ["Si", 0.1667, 0.1667, 0.4501], ["Si", 0.3333, 0.5, 0.4501], ["Si", 0.5, 0.8333, 0.4501], ["Si", 0.5, 0.3333, 0.4501], ["Si", 0.6667, 0.6667, 0.4501], ["Si", 0.8333, 0.0, 0.4501], ["Si", 0.6667, 0.1667, 0.4501], ["Si", 0.8333, 0.5, 0.4501], ["Si", 0.0, 0.8333, 0.4501], ["Si", 0.0, 0.3333, 0.4501], ["C", 1.0, 0.5, 0.436], ["C", 0.1667, 0.8333, 0.436], ["C", 0.0, 0.0, 0.436], ["C", 0.1667, 0.3333, 0.436], ["C", 0.3333, 0.6667, 0.436], ["C", 0.3333, 0.1667, 0.436], ["C", 0.5, 0.5, 0.436], ["C", 0.6667, 0.8333, 0.436], ["C", 0.5, 1.0, 0.436], ["C", 0.6667, 0.3333, 0.436], ["C", 0.8333, 0.6667, 0.436], ["C", 0.8333, 0.1667, 0.436], ["Si", 1.0, 0.5, 0.3931], ["Si", 0.1667, 0.8333, 0.3931], ["Si", 0.0, 0.0, 0.3931], ["Si", 0.1667, 0.3333, 0.3931], ["Si", 0.3333, 0.6667, 0.3931], ["Si", 0.3333, 0.1667, 0.3931], ["Si", 0.5, 0.5, 0.3931], ["Si", 0.6667, 0.8333, 0.3931], ["Si", 0.5, 1.0, 0.3931], ["Si", 0.6667, 0.3333, 0.3931], ["Si", 0.8333, 0.6667, 0.3931], ["Si", 0.8333, 0.1667, 0.3931], ["C", 0.1667, 0.6667, 0.3788], ["C", 0.3333, 0.0, 0.3788], ["C", 0.1667, 0.1667, 0.3788], ["C", 0.3333, 0.5, 0.3788], ["C", 0.5, 0.8333, 0.3788], ["C", 0.5, 0.3333, 0.3788], ["C", 0.6667, 0.6667, 0.3788], ["C", 0.8333, 0.0, 0.3788], ["C", 0.6667, 0.1667, 0.3788], ["C", 0.8333, 0.5, 0.3788], ["C", 0.0, 0.8333, 0.3788], ["C", 0.0, 0.3333, 0.3788], ["H", 0.1667, 0.6667, 0.3545], ["H", 0.3333, 0.0, 0.3545], ["H", 0.1667, 0.1667, 0.3545], ["H", 0.3333, 0.5, 0.3545], ["H", 0.5, 0.8333, 0.3545], ["H", 0.5, 0.3333, 0.3545], ["H", 0.6667, 0.6667, 0.3545], ["H", 0.8333, 0.0, 0.3545], ["H", 0.6667, 0.1667, 0.3545], ["H", 0.8333, 0.5, 0.3545], ["H", 0.0, 0.8333, 0.3545], ["H", 0.0, 0.3333, 0.3545], ["Si", 0.0002, 0.4992, 0.9998], ["Si", 0.1619, 0.8328, 0.001], ["Si", 0.9986, 0.0015, 0.9988], ["Si", 0.1665, 0.3363, 0.9992], ["Si", 0.3342, 0.6768, 0.9991], ["Si", 0.3306, 0.1698, 0.0001], ["Si", 0.4998, 0.5055, 0.9982], ["Si", 0.6665, 0.8371, 0.9988], ["Si", 0.5041, 0.0105, 0.0034], ["Si", 0.668, 0.3373, 0.0012], ["Si", 0.8328, 0.6667, 0.0001], ["Si", 0.8324, 0.1696, 0.9996], ["C", 0.165, 0.6677, 0.0142], ["C", 0.3305, 0.0017, 0.0146], ["C", 0.1643, 0.1686, 0.0141], ["C", 0.3336, 0.506, 0.0127], ["C", 0.5009, 0.839, 0.0144], ["C", 0.4992, 0.3372, 0.0136], ["C", 0.6661, 0.6688, 0.0136], ["C", 0.8336, 0.0031, 0.0135], ["C", 0.6708, 0.1735, 0.016], ["C", 0.8354, 0.5024, 0.0145], ["C", 0.9974, 0.8354, 0.0143], ["C", 0.0002, 0.3341, 0.0143], ["Si", 0.1663, 0.6664, 0.057], ["Si", 0.3324, 0.0003, 0.0573], ["Si", 0.1658, 0.1669, 0.0568], ["Si", 0.3335, 0.5011, 0.0563], ["Si", 0.5002, 0.8338, 0.0571], ["Si", 0.4997, 0.3344, 0.0567], ["Si", 0.6664, 0.6669, 0.0565], ["Si", 0.8337, 0.0006, 0.0565], ["Si", 0.6681, 0.1681, 0.0579], ["Si", 0.834, 0.5004, 0.0571], ["Si", 0.9992, 0.8338, 0.057], ["Si", 0.0, 0.3332, 0.0569], ["C", 0.1667, 0.5, 0.0713], ["C", 0.3333, 0.8333, 0.0713], ["C", 0.1667, 1.0, 0.0713], ["C", 0.3333, 0.3333, 0.0713], ["C", 0.5, 0.6667, 0.0713], ["C", 0.5, 0.1667, 0.0713], ["C", 0.6667, 0.5, 0.0713], ["C", 0.8333, 0.8333, 0.0713], ["C", 0.6667, 1.0, 0.0713], ["C", 0.8333, 0.3333, 0.0713], ["C", 0.0, 0.6667, 0.0713], ["C", 0.0, 0.1667, 0.0713], ["Si", 0.1667, 0.5, 0.1142], ["Si", 0.3333, 0.8333, 0.1142], ["Si", 0.1667, 1.0, 0.1142], ["Si", 0.3333, 0.3333, 0.1142], ["Si", 0.5, 0.6667, 0.1142], ["Si", 0.5, 0.1667, 0.1142], ["Si", 0.6667, 0.5, 0.1142], ["Si", 0.8333, 0.8333, 0.1142], ["Si", 0.6667, 1.0, 0.1142], ["Si", 0.8333, 0.3333, 0.1142], ["Si", 0.0, 0.6667, 0.1142], ["Si", 0.0, 0.1667, 0.1142], ["C", 0.1667, 0.6667, 0.1285], ["C", 0.3333, 0.0, 0.1285], ["C", 0.1667, 0.1667, 0.1285], ["C", 0.3333, 0.5, 0.1285], ["C", 0.5, 0.8333, 0.1285], ["C", 0.5, 0.3333, 0.1285], ["C", 0.6667, 0.6667, 0.1285], ["C", 0.8333, 0.0, 0.1285], ["C", 0.6667, 0.1667, 0.1285], ["C", 0.8333, 0.5, 0.1285], ["C", 0.0, 0.8333, 0.1285], ["C", 0.0, 0.3333, 0.1285], ["Si", 0.1667, 0.6667, 0.1713], ["Si", 0.3333, 0.0, 0.1713], ["Si", 0.1667, 0.1667, 0.1713], ["Si", 0.3333, 0.5, 0.1713], ["Si", 0.5, 0.8333, 0.1713], ["Si", 0.5, 0.3333, 0.1713], ["Si", 0.6667, 0.6667, 0.1713], ["Si", 0.8333, 0.0, 0.1713], ["Si", 0.6667, 0.1667, 0.1713], ["Si", 0.8333, 0.5, 0.1713], ["Si", 0.0, 0.8333, 0.1713], ["Si", 0.0, 0.3333, 0.1713], ["C", 1.0, 0.5, 0.1854], ["C", 0.1667, 0.8333, 0.1854], ["C", 0.0, 0.0, 0.1854], ["C", 0.1667, 0.3333, 0.1854], ["C", 0.3333, 0.6667, 0.1854], ["C", 0.3333, 0.1667, 0.1854], ["C", 0.5, 0.5, 0.1854], ["C", 0.6667, 0.8333, 0.1854], ["C", 0.5, 1.0, 0.1854], ["C", 0.6667, 0.3333, 0.1854], ["C", 0.8333, 0.6667, 0.1854], ["C", 0.8333, 0.1667, 0.1854], ["Si", 1.0, 0.5, 0.2284], ["Si", 0.1667, 0.8333, 0.2284], ["Si", 0.0, 0.0, 0.2284], ["Si", 0.1667, 0.3333, 0.2284], ["Si", 0.3333, 0.6667, 0.2284], ["Si", 0.3333, 0.1667, 0.2284], ["Si", 0.5, 0.5, 0.2284], ["Si", 0.6667, 0.8333, 0.2284], ["Si", 0.5, 1.0, 0.2284], ["Si", 0.6667, 0.3333, 0.2284], ["Si", 0.8333, 0.6667, 0.2284], ["Si", 0.8333, 0.1667, 0.2284], ["C", 0.1667, 0.6667, 0.2427], ["C", 0.3333, 0.0, 0.2427], ["C", 0.1667, 0.1667, 0.2427], ["C", 0.3333, 0.5, 0.2427], ["C", 0.5, 0.8333, 0.2427], ["C", 0.5, 0.3333, 0.2427], ["C", 0.6667, 0.6667, 0.2427], ["C", 0.8333, 0.0, 0.2427], ["C", 0.6667, 0.1667, 0.2427], ["C", 0.8333, 0.5, 0.2427], ["C", 0.0, 0.8333, 0.2427], ["C", 0.0, 0.3333, 0.2427], ["H", 0.1667, 0.6667, 0.267], ["H", 0.3333, 0.0, 0.267], ["H", 0.1667, 0.1667, 0.267], ["H", 0.3333, 0.5, 0.267], ["H", 0.5, 0.8333, 0.267], ["H", 0.5, 0.3333, 0.267], ["H", 0.6667, 0.6667, 0.267], ["H", 0.8333, 0.0, 0.267], ["H", 0.6667, 0.1667, 0.267], ["H", 0.8333, 0.5, 0.267], ["H", 0.0, 0.8333, 0.267], ["H", 0.0, 0.3333, 0.267], ["Y", 0.485, 0.8485, 0.6949], ["Ti", 0.7672, 0.3491, 0.8837], ["O", 0.0375, 0.8101, 0.8814], ["O", 0.6709, 0.339, 0.964], ["O", 0.846, 0.2532, 0.9038], ["O", 0.6531, 0.8466, 0.6576], ["Ti", 0.6785, 0.2376, 0.7516], ["O", 0.1726, 0.0174, 0.7268], ["O", 0.1248, 0.4623, 0.9051], ["N", 0.5777, 0.0045, 0.9134], ["Ti", 0.5149, 0.8789, 0.8807], ["O", 0.13, 0.7856, 0.6577], ["N", 0.6819, 0.3712, 0.6625], ["Y", 0.0505, 0.2716, 0.8689], ["O", 0.8801, 0.5322, 0.8968], ["Y", 0.9941, 0.822, 0.9308], ["O", 0.1622, 0.3178, 0.6576], ["O", 0.3308, 0.9031, 0.7265], ["O", 0.8687, 0.6906, 0.7878], ["Ti", 0.4378, 0.3468, 0.7765], ["Y", 0.2181, 0.495, 0.6898], ["O", 0.2202, 0.8442, 0.8417], ["Y", 0.346, 0.9081, 0.9356], ["Y", 0.7872, 0.0018, 0.7454], ["Ti", 0.8856, 0.3243, 0.8065], ["N", 0.8582, 0.155, 0.6589], ["O", 0.1762, 0.8564, 0.7777], ["Ti", 0.1513, 0.1674, 0.7407], ["O", 0.7235, 0.7381, 0.8359], ["O", 0.1531, 0.8253, 0.9639], ["O", 0.3486, 0.4603, 0.785], ["O", 0.3304, 0.3433, 0.9096], ["N", 0.8258, 0.6933, 0.6618], ["Y", 0.1722, 0.6626, 0.7502], ["N", 0.5935, 0.5047, 0.7544], ["O", 0.407, 0.1271, 0.859], ["O", 0.6137, 0.2877, 0.909], ["O", 0.3377, 0.7002, 0.962], ["Ti", 0.6718, 0.7117, 0.876], ["O", 0.318, 0.1713, 0.9633], ["O", 0.7849, 0.1666, 0.7786], ["N", 0.5089, 0.5331, 0.6656], ["O", 0.516, 0.0464, 0.9669], ["Ti", 0.6633, 0.1767, 0.9385], ["Ti", 0.2175, 0.493, 0.8093], ["O", 0.0488, 0.4755, 0.838], ["Ti", 0.999, 0.8343, 0.7649], ["O", 0.0239, 0.4852, 0.6566], ["Ti", 0.3259, 0.0269, 0.7549], ["Y", 0.7256, 0.5304, 0.8234], ["O", 0.9682, 0.9865, 0.7668], ["O", 0.0668, 0.427, 0.7824], ["O", 0.4821, 0.2111, 0.7449], ["Y", 0.9172, 0.5645, 0.6853], ["Y", 0.5051, 0.3586, 0.6941], ["O", 0.5012, 0.5129, 0.9606], ["Ti", 0.7809, 0.53, 0.7531], ["Ti", 0.0057, 0.3392, 0.9384], ["N", 0.7311, 0.3132, 0.8412], ["Y", 0.3455, 0.5547, 0.9277], ["N", 0.521, 0.9497, 0.8395], ["Ti", 0.195, 0.9858, 0.8706], ["Ti", 0.3567, 0.8715, 0.8148], ["O", 0.2224, 0.0208, 0.9132], ["Ti", 0.2015, 0.1962, 0.9342], ["Y", 0.243, 0.9808, 0.6811], ["O", 0.3507, 0.1953, 0.6602], ["O", 0.3119, 0.6899, 0.7974], ["O", 0.8362, 0.6556, 0.963], ["N", 0.5034, 0.3352, 0.8153], ["O", 0.1521, 0.1216, 0.8605], ["O", 0.6668, 0.8425, 0.9626], ["O", 0.9552, 0.6998, 0.7332], ["N", 0.7712, 0.3992, 0.7833], ["N", 0.1641, 0.3337, 0.9596], ["Y", 0.3908, 0.331, 0.8612], ["O", 0.4438, 0.0493, 0.792], ["O", 0.2567, 0.1652, 0.775], ["Y", 0.735, 0.9545, 0.8235], ["O", 0.7186, 0.919, 0.8756], ["O", 0.3523, 0.6569, 0.7269], ["O", 0.0041, 0.4818, 0.9625], ["O", 0.6456, 0.8566, 0.7806], ["Y", 0.7903, 0.9809, 0.9261], ["Y", 0.6657, 0.5027, 0.9308], ["N", 0.482, 0.0103, 0.6642], ["O", 0.3137, 0.7775, 0.8959], ["O", 0.9038, 0.1827, 0.8306], ["O", 0.3378, 0.6818, 0.66], ["O", 0.6439, 0.0733, 0.7249], ["N", 0.8243, 0.1768, 0.96], ["O", 0.0254, 0.1565, 0.9138], ["O", 0.7731, 0.7508, 0.9123], ["O", 0.6601, 0.792, 0.717], ["O", 0.9912, 0.1597, 0.7197], ["Ti", 0.0082, 0.148, 0.6765], ["O", 0.2886, 0.3249, 0.7215], ["Y", 0.5108, 0.6605, 0.758], ["Y", 0.7004, 0.1936, 0.6812], ["Y", 0.1017, 0.6384, 0.8741], ["N", 0.7514, 0.3825, 0.723], ["O", 0.4908, 0.6797, 0.8883], ["O", 0.2566, 0.4163, 0.8436], ["O", 0.6185, 0.5114, 0.8739], ["Ti", 0.6777, 0.7089, 0.678], ["Ti", 0.5386, 0.1785, 0.8282], ["N", 0.0359, 0.0078, 0.6608], ["O", 0.0656, 0.5247, 0.715], ["O", 0.9993, 0.9962, 0.961]]}, "structure_after_r2scan": {"lattice_angstrom": [[9.228, 5.328, 0.0], [-9.228, 5.328, 0.0], [0.0, 0.0, 44.097]], "sites_fractional": [["Si", 0.0051, 0.4971, 0.6194], ["Si", 0.1578, 0.8215, 0.6206], ["Si", 0.0055, 0.9976, 0.6217], ["Si", 0.1667, 0.3294, 0.6197], ["Si", 0.3348, 0.6709, 0.6212], ["Si", 0.3371, 0.1722, 0.6216], ["Si", 0.5001, 0.5038, 0.6242], ["Si", 0.6649, 0.8381, 0.6198], ["Si", 0.4938, 0.0004, 0.6247], ["Si", 0.6711, 0.3423, 0.6237], ["Si", 0.8322, 0.6718, 0.6225], ["Si", 0.8401, 0.1639, 0.6209], ["C", 0.1686, 0.6647, 0.6058], ["C", 0.3282, 0.9984, 0.6088], ["C", 0.1696, 0.1665, 0.6065], ["C", 0.3336, 0.5012, 0.6085], ["C", 0.4987, 0.8376, 0.6072], ["C", 0.5029, 0.3383, 0.6082], ["C", 0.6641, 0.6684, 0.6077], ["C", 0.8363, 0.9974, 0.6067], ["C", 0.6679, 0.168, 0.61], ["C", 0.8378, 0.5047, 0.6081], ["C", 0.9986, 0.8311, 0.6065], ["C", 0.0016, 0.3306, 0.6057], ["Si", 0.1672, 0.6665, 0.5637], ["Si", 0.3323, 0.9996, 0.5651], ["Si", 0.1672, 0.1662, 0.5641], ["Si", 0.3338, 0.5002, 0.5648], ["Si", 0.4994, 0.8345, 0.5645], ["Si", 0.5006, 0.3347, 0.565], ["Si", 0.666, 0.6664, 0.5647], ["Si", 0.834, 0.9993, 0.5642], ["Si", 0.6666, 0.1667, 0.5657], ["Si", 0.834, 0.5011, 0.5649], ["Si", 0.9993, 0.8328, 0.5642], ["Si", 0.0, 0.3325, 0.5637], ["C", 0.1667, 0.5, 0.5502], ["C", 0.3333, 0.8333, 0.5502], ["C", 0.1667, 1.0, 0.5502], ["C", 0.3333, 0.3333, 0.5502], ["C", 0.5, 0.6667, 0.5502], ["C", 0.5, 0.1667, 0.5502], ["C", 0.6667, 0.5, 0.5502], ["C", 0.8333, 0.8333, 0.5502], ["C", 0.6667, 1.0, 0.5502], ["C", 0.8333, 0.3333, 0.5502], ["C", 0.0, 0.6667, 0.5502], ["C", 0.0, 0.1667, 0.5502], ["Si", 0.1667, 0.5, 0.5073], ["Si", 0.3333, 0.8333, 0.5073], ["Si", 0.1667, 1.0, 0.5073], ["Si", 0.3333, 0.3333, 0.5073], ["Si", 0.5, 0.6667, 0.5073], ["Si", 0.5, 0.1667, 0.5073], ["Si", 0.6667, 0.5, 0.5073], ["Si", 0.8333, 0.8333, 0.5073], ["Si", 0.6667, 1.0, 0.5073], ["Si", 0.8333, 0.3333, 0.5073], ["Si", 0.0, 0.6667, 0.5073], ["Si", 0.0, 0.1667, 0.5073], ["C", 0.1667, 0.6667, 0.493], ["C", 0.3333, 0.0, 0.493], ["C", 0.1667, 0.1667, 0.493], ["C", 0.3333, 0.5, 0.493], ["C", 0.5, 0.8333, 0.493], ["C", 0.5, 0.3333, 0.493], ["C", 0.6667, 0.6667, 0.493], ["C", 0.8333, 0.0, 0.493], ["C", 0.6667, 0.1667, 0.493], ["C", 0.8333, 0.5, 0.493], ["C", 0.0, 0.8333, 0.493], ["C", 0.0, 0.3333, 0.493], ["Si", 0.1667, 0.6667, 0.4501], ["Si", 0.3333, 0.0, 0.4501], ["Si", 0.1667, 0.1667, 0.4501], ["Si", 0.3333, 0.5, 0.4501], ["Si", 0.5, 0.8333, 0.4501], ["Si", 0.5, 0.3333, 0.4501], ["Si", 0.6667, 0.6667, 0.4501], ["Si", 0.8333, 0.0, 0.4501], ["Si", 0.6667, 0.1667, 0.4501], ["Si", 0.8333, 0.5, 0.4501], ["Si", 0.0, 0.8333, 0.4501], ["Si", 0.0, 0.3333, 0.4501], ["C", 1.0, 0.5, 0.436], ["C", 0.1667, 0.8333, 0.436], ["C", 0.0, 0.0, 0.436], ["C", 0.1667, 0.3333, 0.436], ["C", 0.3333, 0.6667, 0.436], ["C", 0.3333, 0.1667, 0.436], ["C", 0.5, 0.5, 0.436], ["C", 0.6667, 0.8333, 0.436], ["C", 0.5, 1.0, 0.436], ["C", 0.6667, 0.3333, 0.436], ["C", 0.8333, 0.6667, 0.436], ["C", 0.8333, 0.1667, 0.436], ["Si", 1.0, 0.5, 0.3931], ["Si", 0.1667, 0.8333, 0.3931], ["Si", 0.0, 0.0, 0.3931], ["Si", 0.1667, 0.3333, 0.3931], ["Si", 0.3333, 0.6667, 0.3931], ["Si", 0.3333, 0.1667, 0.3931], ["Si", 0.5, 0.5, 0.3931], ["Si", 0.6667, 0.8333, 0.3931], ["Si", 0.5, 1.0, 0.3931], ["Si", 0.6667, 0.3333, 0.3931], ["Si", 0.8333, 0.6667, 0.3931], ["Si", 0.8333, 0.1667, 0.3931], ["C", 0.1667, 0.6667, 0.3788], ["C", 0.3333, 0.0, 0.3788], ["C", 0.1667, 0.1667, 0.3788], ["C", 0.3333, 0.5, 0.3788], ["C", 0.5, 0.8333, 0.3788], ["C", 0.5, 0.3333, 0.3788], ["C", 0.6667, 0.6667, 0.3788], ["C", 0.8333, 0.0, 0.3788], ["C", 0.6667, 0.1667, 0.3788], ["C", 0.8333, 0.5, 0.3788], ["C", 0.0, 0.8333, 0.3788], ["C", 0.0, 0.3333, 0.3788], ["H", 0.1667, 0.6667, 0.3545], ["H", 0.3333, 0.0, 0.3545], ["H", 0.1667, 0.1667, 0.3545], ["H", 0.3333, 0.5, 0.3545], ["H", 0.5, 0.8333, 0.3545], ["H", 0.5, 0.3333, 0.3545], ["H", 0.6667, 0.6667, 0.3545], ["H", 0.8333, 0.0, 0.3545], ["H", 0.6667, 0.1667, 0.3545], ["H", 0.8333, 0.5, 0.3545], ["H", 0.0, 0.8333, 0.3545], ["H", 0.0, 0.3333, 0.3545], ["Si", 0.9994, 0.4962, 0.9996], ["Si", 0.1629, 0.8295, 0.0013], ["Si", 0.9992, 0.9979, 0.9996], ["Si", 0.1656, 0.3308, 0.9987], ["Si", 0.3335, 0.6702, 0.9991], ["Si", 0.3307, 0.1658, 0.0007], ["Si", 0.5006, 0.5004, 0.9981], ["Si", 0.6667, 0.8325, 0.9986], ["Si", 0.5008, 0.0042, 0.0035], ["Si", 0.6663, 0.3322, 0.0014], ["Si", 0.8327, 0.6621, 0.9998], ["Si", 0.8313, 0.1646, 0.9993], ["C", 0.1651, 0.6638, 0.0141], ["C", 0.3301, 0.9985, 0.0149], ["C", 0.1646, 0.1655, 0.0143], ["C", 0.3334, 0.5008, 0.0123], ["C", 0.5002, 0.8343, 0.014], ["C", 0.499, 0.3335, 0.0138], ["C", 0.6663, 0.6652, 0.0133], ["C", 0.8331, 0.9992, 0.0134], ["C", 0.6687, 0.168, 0.0156], ["C", 0.8344, 0.498, 0.0144], ["C", 0.9975, 0.8312, 0.0143], ["C", 0.9995, 0.3308, 0.0137], ["Si", 0.1662, 0.6656, 0.057], ["Si", 0.3322, 0.9997, 0.0576], ["Si", 0.1659, 0.1666, 0.057], ["Si", 0.3334, 0.5, 0.0562], ["Si", 0.5001, 0.833, 0.057], ["Si", 0.4998, 0.3338, 0.0569], ["Si", 0.6665, 0.6663, 0.0565], ["Si", 0.8334, 0.0, 0.0566], ["Si", 0.6679, 0.1672, 0.0578], ["Si", 0.8338, 0.4997, 0.0572], ["Si", 0.9991, 0.8329, 0.0571], ["Si", 0.9998, 0.3325, 0.0568], ["C", 0.1667, 0.5, 0.0713], ["C", 0.3333, 0.8333, 0.0713], ["C", 0.1667, 1.0, 0.0713], ["C", 0.3333, 0.3333, 0.0713], ["C", 0.5, 0.6667, 0.0713], ["C", 0.5, 0.1667, 0.0713], ["C", 0.6667, 0.5, 0.0713], ["C", 0.8333, 0.8333, 0.0713], ["C", 0.6667, 1.0, 0.0713], ["C", 0.8333, 0.3333, 0.0713], ["C", 0.0, 0.6667, 0.0713], ["C", 0.0, 0.1667, 0.0713], ["Si", 0.1667, 0.5, 0.1142], ["Si", 0.3333, 0.8333, 0.1142], ["Si", 0.1667, 1.0, 0.1142], ["Si", 0.3333, 0.3333, 0.1142], ["Si", 0.5, 0.6667, 0.1142], ["Si", 0.5, 0.1667, 0.1142], ["Si", 0.6667, 0.5, 0.1142], ["Si", 0.8333, 0.8333, 0.1142], ["Si", 0.6667, 1.0, 0.1142], ["Si", 0.8333, 0.3333, 0.1142], ["Si", 0.0, 0.6667, 0.1142], ["Si", 0.0, 0.1667, 0.1142], ["C", 0.1667, 0.6667, 0.1285], ["C", 0.3333, 0.0, 0.1285], ["C", 0.1667, 0.1667, 0.1285], ["C", 0.3333, 0.5, 0.1285], ["C", 0.5, 0.8333, 0.1285], ["C", 0.5, 0.3333, 0.1285], ["C", 0.6667, 0.6667, 0.1285], ["C", 0.8333, 0.0, 0.1285], ["C", 0.6667, 0.1667, 0.1285], ["C", 0.8333, 0.5, 0.1285], ["C", 0.0, 0.8333, 0.1285], ["C", 0.0, 0.3333, 0.1285], ["Si", 0.1667, 0.6667, 0.1713], ["Si", 0.3333, 0.0, 0.1713], ["Si", 0.1667, 0.1667, 0.1713], ["Si", 0.3333, 0.5, 0.1713], ["Si", 0.5, 0.8333, 0.1713], ["Si", 0.5, 0.3333, 0.1713], ["Si", 0.6667, 0.6667, 0.1713], ["Si", 0.8333, 0.0, 0.1713], ["Si", 0.6667, 0.1667, 0.1713], ["Si", 0.8333, 0.5, 0.1713], ["Si", 0.0, 0.8333, 0.1713], ["Si", 0.0, 0.3333, 0.1713], ["C", 1.0, 0.5, 0.1854], ["C", 0.1667, 0.8333, 0.1854], ["C", 0.0, 0.0, 0.1854], ["C", 0.1667, 0.3333, 0.1854], ["C", 0.3333, 0.6667, 0.1854], ["C", 0.3333, 0.1667, 0.1854], ["C", 0.5, 0.5, 0.1854], ["C", 0.6667, 0.8333, 0.1854], ["C", 0.5, 1.0, 0.1854], ["C", 0.6667, 0.3333, 0.1854], ["C", 0.8333, 0.6667, 0.1854], ["C", 0.8333, 0.1667, 0.1854], ["Si", 1.0, 0.5, 0.2284], ["Si", 0.1667, 0.8333, 0.2284], ["Si", 0.0, 0.0, 0.2284], ["Si", 0.1667, 0.3333, 0.2284], ["Si", 0.3333, 0.6667, 0.2284], ["Si", 0.3333, 0.1667, 0.2284], ["Si", 0.5, 0.5, 0.2284], ["Si", 0.6667, 0.8333, 0.2284], ["Si", 0.5, 1.0, 0.2284], ["Si", 0.6667, 0.3333, 0.2284], ["Si", 0.8333, 0.6667, 0.2284], ["Si", 0.8333, 0.1667, 0.2284], ["C", 0.1667, 0.6667, 0.2427], ["C", 0.3333, 0.0, 0.2427], ["C", 0.1667, 0.1667, 0.2427], ["C", 0.3333, 0.5, 0.2427], ["C", 0.5, 0.8333, 0.2427], ["C", 0.5, 0.3333, 0.2427], ["C", 0.6667, 0.6667, 0.2427], ["C", 0.8333, 0.0, 0.2427], ["C", 0.6667, 0.1667, 0.2427], ["C", 0.8333, 0.5, 0.2427], ["C", 0.0, 0.8333, 0.2427], ["C", 0.0, 0.3333, 0.2427], ["H", 0.1667, 0.6667, 0.267], ["H", 0.3333, 0.0, 0.267], ["H", 0.1667, 0.1667, 0.267], ["H", 0.3333, 0.5, 0.267], ["H", 0.5, 0.8333, 0.267], ["H", 0.5, 0.3333, 0.267], ["H", 0.6667, 0.6667, 0.267], ["H", 0.8333, 0.0, 0.267], ["H", 0.6667, 0.1667, 0.267], ["H", 0.8333, 0.5, 0.267], ["H", 0.0, 0.8333, 0.267], ["H", 0.0, 0.3333, 0.267], ["Y", 0.4743, 0.8352, 0.6951], ["Ti", 0.7664, 0.3035, 0.8808], ["O", 0.0573, 0.7817, 0.8866], ["O", 0.6676, 0.328, 0.9641], ["O", 0.8662, 0.2316, 0.9012], ["O", 0.6509, 0.8402, 0.6577], ["Ti", 0.6736, 0.2087, 0.751], ["O", 0.1422, 0.9678, 0.7297], ["O", 0.1258, 0.4462, 0.9052], ["N", 0.5824, 0.9933, 0.9127], ["Ti", 0.5211, 0.858, 0.8809], ["O", 0.1339, 0.7895, 0.6574], ["N", 0.6802, 0.3625, 0.6624], ["Y", 0.0505, 0.2346, 0.8689], ["O", 0.8715, 0.4956, 0.8816], ["Y", 0.0008, 0.8227, 0.9323], ["O", 0.1621, 0.3139, 0.6575], ["O", 0.3268, 0.888, 0.7253], ["O", 0.853, 0.6504, 0.7883], ["Ti", 0.4332, 0.3103, 0.7771], ["Y", 0.2002, 0.4944, 0.686], ["O", 0.2181, 0.8141, 0.841], ["Y", 0.3445, 0.8793, 0.9352], ["Y", 0.7705, 0.9628, 0.7454], ["Ti", 0.879, 0.2843, 0.8049], ["N", 0.8645, 0.1565, 0.6593], ["O", 0.1582, 0.8106, 0.7764], ["Ti", 0.1334, 0.129, 0.742], ["O", 0.7351, 0.7111, 0.8368], ["O", 0.1582, 0.8223, 0.9642], ["O", 0.3374, 0.4179, 0.7844], ["O", 0.3227, 0.3233, 0.9088], ["N", 0.8222, 0.6865, 0.6616], ["Y", 0.1488, 0.6105, 0.7531], ["N", 0.5716, 0.465, 0.7513], ["O", 0.4126, 0.0992, 0.8608], ["O", 0.63, 0.2759, 0.9093], ["O", 0.3358, 0.6855, 0.9616], ["Ti", 0.6747, 0.6885, 0.8763], ["O", 0.3193, 0.1667, 0.9638], ["O", 0.7713, 0.1264, 0.779], ["N", 0.5054, 0.5231, 0.6645], ["O", 0.5061, 0.0317, 0.9665], ["Ti", 0.6548, 0.1585, 0.94], ["Ti", 0.2081, 0.4517, 0.8093], ["O", 0.0466, 0.4433, 0.8355], ["Ti", 0.981, 0.798, 0.7652], ["O", 0.0231, 0.4893, 0.656], ["Ti", 0.3075, 0.9893, 0.7562], ["Y", 0.7381, 0.498, 0.8273], ["O", 0.9474, 0.9477, 0.7699], ["O", 0.0616, 0.384, 0.7805], ["O", 0.477, 0.173, 0.7491], ["Y", 0.8997, 0.5489, 0.6851], ["Y", 0.4985, 0.3468, 0.6926], ["O", 0.503, 0.502, 0.9602], ["Ti", 0.7624, 0.4983, 0.7532], ["Ti", 0.0072, 0.3384, 0.9392], ["N", 0.7228, 0.2607, 0.839], ["Y", 0.3471, 0.5376, 0.9279], ["N", 0.5193, 0.9134, 0.8391], ["Ti", 0.2042, 0.9587, 0.8717], ["Ti", 0.355, 0.8315, 0.8151], ["O", 0.2346, 0.0119, 0.9135], ["Ti", 0.2007, 0.1779, 0.9343], ["Y", 0.2356, 0.9761, 0.6825], ["O", 0.3483, 0.1848, 0.6594], ["O", 0.3047, 0.6476, 0.797], ["O", 0.8373, 0.6483, 0.9627], ["N", 0.5081, 0.3065, 0.8157], ["O", 0.1552, 0.0863, 0.8589], ["O", 0.6682, 0.8352, 0.9621], ["O", 0.9162, 0.6703, 0.7324], ["N", 0.7793, 0.3731, 0.7821], ["N", 0.1591, 0.3237, 0.9587], ["Y", 0.3906, 0.3016, 0.8618], ["O", 0.4241, 0.0047, 0.7935], ["O", 0.2486, 0.1321, 0.7753], ["Y", 0.7404, 0.9214, 0.8223], ["O", 0.7206, 0.8966, 0.8752], ["O", 0.332, 0.6275, 0.7268], ["O", 0.0012, 0.4802, 0.9618], ["O", 0.6283, 0.8172, 0.7809], ["Y", 0.7935, 0.9716, 0.9258], ["Y", 0.6654, 0.4872, 0.931], ["N", 0.4797, 0.0001, 0.6638], ["O", 0.3216, 0.7552, 0.8952], ["O", 0.9114, 0.149, 0.8294], ["O", 0.3363, 0.6787, 0.6588], ["O", 0.6435, 0.0505, 0.7238], ["N", 0.8246, 0.1699, 0.959], ["O", 0.0279, 0.1084, 0.9112], ["O", 0.7809, 0.7299, 0.9112], ["O", 0.6401, 0.7605, 0.717], ["O", 0.9738, 0.1221, 0.7215], ["Ti", 0.0106, 0.1446, 0.6781], ["O", 0.267, 0.2602, 0.718], ["Y", 0.4897, 0.623, 0.7577], ["Y", 0.6936, 0.1788, 0.6807], ["Y", 0.1075, 0.6098, 0.8725], ["N", 0.7316, 0.3536, 0.7225], ["O", 0.4957, 0.6605, 0.889], ["O", 0.2545, 0.3841, 0.8439], ["O", 0.6091, 0.4859, 0.875], ["Ti", 0.6705, 0.698, 0.6772], ["Ti", 0.5285, 0.1395, 0.8278], ["N", 0.0326, 0.0062, 0.6606], ["O", 0.0441, 0.503, 0.7148], ["O", 0.0033, 0.9943, 0.962]]}, "definitions": "The barrier for holes is the channel's valence edge less the insulator's, and that for electrons is the insulator's conduction edge less the channel's. By our own rule, the glass's valence edge passes over one filled level for every 20 anions, which in oxides usually puts it 0.2 to 0.7 eV under the highest, and with nitrogen can put it further. Its conduction edge passes over up to as many empty levels that are spread over fewer than ten atoms.", "run_times": ["r²SCAN and HSE06 on the channel's crystal (8 atoms): 8 s on 16 vCPUs (Intel Xeon).", "melt, quench and vibrations of the glass with PET-MAD, 6 runs (104 atoms): 1,486 to 3,245 s each on 4 vCPUs (AMD EPYC).", "r²SCAN relaxation of the glass in the DFT code, 6 runs (104 atoms): 222 to 560 s each on 16 vCPUs (AMD EPYC).", "levels of the glass in the DFT code, once with HSE06 and twice with dielectric-dependent PBE0, 6 runs (104 atoms): 264 to 636 s each on 16 vCPUs (AMD EPYC, Intel Xeon).", "melt and quench of the insulator on the channel with PET-MAD, 10 runs (277 atoms): 1,412 to 1,787 s each on 16 vCPUs (AMD EPYC).", "r²SCAN relaxation of the stack in the DFT code, 10 runs (373 atoms): 237 to 452 s each on 16 vCPUs (AMD EPYC, Intel Xeon)."]}